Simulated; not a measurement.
{"material": "amorphous La₃₂Nb₂₈Zr₂₈Bi₁₂ oxide", "nominal_atomic_percent": {"Bi": 4.11, "La": 10.96, "Nb": 9.59, "O": 65.75, "Zr": 9.59}, "how_its_cells_were_made": "The learned potential PET-MAD-S 1.6 cooled 6 melts of about 97 atoms (starting temperature 3900 to 4500 K) at 85 to 99 K/ps, with its pressure corrected to DFT's, to 45% of their starting temperature, and then to 300 K in a few ps. VASP, in r²SCAN+rVV10 without spin, then relaxed each glass's atoms and volume at 0 K. Springs kept the hot anions from pairing. So fast a quench leaves more disorder than a real glass has, and the composition may really crystallise or unmix.", "cell": "Number 5 of 6. One cell's values scatter about the glass's.", "atoms_in_the_cell": {"Bi": 4, "La": 10, "Nb": 10, "O": 64, "Zr": 9}, "structure": {"method": "A learned potential's quench, last relaxed in r²SCAN+rVV10 by our DFT code.", "cubic_cell_side_angstrom": 11.138, "positions_angstrom": {"Bi": [[7.64, 5.16, 2.86], [0.48, 5.09, 2.39], [4.69, 1.56, 7.21], [0.19, 0.04, 1.94]], "La": [[6.08, 8.06, 5.74], [6.19, 1.39, 3.71], [3.49, 9.23, 1.66], [1.98, 2.35, 4.03], [8.36, 7.32, 8.53], [2.77, 9.92, 9.03], [2.69, 2.09, 11.05], [2.83, 7.01, 6.3], [6.22, 3.69, 10.29], [10.31, 4.23, 9.98]], "Nb": [[5.75, 0.5, 0.48], [8.93, 2.36, 1.42], [8.45, 1.61, 8.72], [3.94, 5.52, 1.75], [0.08, 8.9, 6.99], [6.8, 8.91, 2.58], [3.23, 10.36, 5.19], [9.77, 7.43, 0.76], [4.49, 4.32, 4.8], [0.5, 1.44, 7.38]], "O": [[0.57, 10.72, 8.12], [11.05, 7.24, 6.1], [3.41, 3.51, 6.2], [1.51, 4.45, 9.88], [0.24, 6.43, 0.08], [6.81, 7.41, 3.64], [7.67, 3.3, 8.2], [6.26, 3.45, 5.36], [7.25, 9.86, 4.34], [6.5, 1.24, 9.84], [10.44, 1.61, 9.15], [11.13, 4.09, 4.33], [9.96, 0.75, 0.53], [0.27, 3.35, 7.44], [4.71, 10.86, 8.35], [7.13, 0.68, 7.43], [1.37, 7.85, 8.49], [4.76, 5.63, 0.04], [6.34, 5.6, 8.61], [3.97, 10.99, 0.03], [4.4, 8.07, 7.68], [10.38, 3.77, 1.21], [8.97, 4.08, 5.91], [8.6, 2.59, 10.53], [10.1, 1.57, 2.91], [4.96, 11.07, 5.39], [9.52, 1.29, 6.96], [3.08, 5.27, 4.01], [7.43, 9.28, 7.24], [2.62, 0.75, 6.38], [2.82, 4.11, 1.48], [2.72, 6.91, 1.76], [1.53, 5.25, 6.74], [1.93, 9.3, 6.35], [1.51, 1.65, 1.86], [3.3, 8.0, 10.41], [9.96, 5.6, 8.18], [8.74, 6.44, 10.77], [5.51, 10.62, 2.27], [2.54, 10.9, 3.58], [4.21, 3.09, 8.9], [1.27, 10.89, 10.82], [0.3, 1.51, 5.43], [5.18, 5.74, 5.96], [5.44, 4.95, 2.96], [7.81, 6.49, 6.39], [6.67, 10.14, 11.01], [7.34, 1.29, 1.56], [8.6, 10.88, 9.31], [10.12, 8.88, 8.51], [8.36, 8.54, 1.64], [3.88, 8.62, 4.65], [10.48, 9.06, 0.14], [4.22, 2.6, 3.86], [1.96, 1.87, 8.62], [8.13, 1.14, 4.82], [7.63, 4.09, 1.06], [4.93, 2.28, 0.63], [10.01, 6.51, 2.44], [3.28, 5.81, 8.62], [8.31, 3.15, 3.27], [6.42, 8.26, 9.46], [10.14, 9.89, 5.84], [5.35, 8.06, 1.68]], "Zr": [[1.86, 6.62, 9.95], [9.62, 2.46, 4.84], [10.71, 5.19, 6.39], [6.59, 10.29, 8.95], [4.95, 6.95, 9.32], [2.45, 3.92, 8.09], [8.29, 10.72, 6.02], [10.56, 10.64, 9.95], [7.07, 4.7, 6.75]]}}, "density": {"method": "The volume that VASP's r²SCAN+rVV10 gave after the learned potential's quench.", "known_error": "It was 4% from the measured density (root mean square) in 45 oxide glasses and dense films.", "g_per_cm3": 6.01}, "thermal_conductivity": {"method": "Calculated by the harmonic theory of Allen and Feldman, in r²SCAN+rVV10 without spin, by our plane-wave PAW DFT code. That relaxed the cell's atoms again at its volume, to 0.003 eV/Å, and found its force constants by perturbation theory, at 500 eV and Γ. They were interpolated to 4×4×4 wavevectors, with the long-ranged forces of the Born charges. A mode's diffusivity sums its couplings to the others by the heat flux, and we gave that sum's delta function a Gaussian's standard deviation of 1 meV, which is four spacings of the lower half of the modes. The modes have Bose–Einstein statistics, and the structure is frozen at every temperature. Anharmonicity, the long free paths of sound waves, any electrons' heat and a film's interfaces are left out.", "known_error": "It usually reads low, and it failed its check on films. For about 55 bulk oxide glasses at room temperature, it gave a median 0.8 of the measured value, and 0.65 to 1.1 for eight in ten. About a quarter of those were measured as diffusivities, which we multiplied by our own heat capacities. For 19 oxide and nitride films the median was 0.8 too, but that range was 0.5 to 1.6, and it predicted the changes between one laboratory's films no better than assuming none. In–Zn and In–Ga–Zn oxides read 0.45 to 0.75, and no oxide of Hf or Zr could be checked. Other temperatures are nearly unchecked, and the cold values can be much lower still, as Si₃N₄'s was at 100 K.", "cautions": ["Some of these results are doubtful; see the notes after them."], "at_300_k_w_per_m_k": 0.792, "along_x_y_and_z_at_300_k_w_per_m_k": [0.786, 0.835, 0.754], "by_temperature_w_per_m_k": {"100 K": 0.408, "150 K": 0.557, "200 K": 0.664, "250 K": 0.739, "300 K": 0.792, "400 K": 0.856, "500 K": 0.892, "600 K": 0.913}, "notes_on_the_results": {"cautions": ["In this cell, some interpolated modes away from Γ are imaginary, and are left out."]}}, "dielectric_response": {"method": "Perturbation theory in r²SCAN+rVV10 by our DFT code, on a shifted 2×2×2 mesh, with the ions' part from the harmonic modes at Γ. One soft mode can dominate that part in a cell.", "known_error": "These weren't themselves checked against measurements. In 356 oxide cells both constants were a median 2% above those of a method in VASP, whose static constant erred by about 25% against measured oxides. That one was 1.6 to 1.8 times too high for five of nine films with much La or Zr, and only 0.4 to 0.6 of the four highest measured constants, those of Nb₂O₅, SrTa₂O₆, LaLuO₃ and a bismuth borate.", "electronic_dielectric_constant": 4.73, "static_dielectric_constant": 31.9, "mean_born_charges_e": {"Bi": 4.07, "La": 4.29, "Nb": 5.86, "O": -2.58, "Zr": 5.28}}, "run_times": ["r²SCAN+rVV10 relaxation, perturbation theory with a field and Allen–Feldman sums in our DFT code (97 atoms): 718 s on 16 vCPUs (AMD EPYC)."]}